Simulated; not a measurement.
{"formula": "HfTi3In3", "space_group": "P6_3/m", "property": "magnetic ground state among collinear orders", "method": {"name": "r²SCAN", "program": "dft", "known_error": "On metals with no moment on V to Ni or in an f shell in our tests, it told rightly whether a magnet has a net moment or is an antiferromagnet in 4 of 7, gave moments to 7 of 18 that have no magnetic order, and made weak magnets' moments several times too large. Its competing phases and elements may have used any of our builds. Put on one zero, their energies agreed within 0.13 meV per atom in nine of ten, but about one magnetic run in fifty ended in another state."}, "notes": ["The moments are spins alone, and a site's is that within a sphere whose radius is about 0.4 of its atom's shortest bond.", "The values with spin–orbit coupling rest on a further run, with no atom moved and the spins started along c. All the others leave it out.", "r²SCAN can give a metal moments that are too large, or that the real one lacks, and can choose the wrong order."], "caution": "Some of these results are doubtful; see the notes after them.", "values": {"magnetic_order": "antiferromagnetic", "kind_of_order_is_decided_in_this_method": true, "net_moment_μB_per_formula_unit": 0.0, "site_moments_μB": {"Hf": [0.11, -0.11], "Ti": [0.91, -0.91, 0.56, -0.56, 0.12, -0.12]}, "with_spin_orbit": {"sizes_of_spin_moments_μB": {"Ti": {"from": 0.08, "to": 0.9}}}, "without_it_on_the_same_k_points": {"sizes_of_spin_moments_μB": {"Ti": {"from": 0.08, "to": 0.9}}}, "list_of_orders": [{"order": "the ground state's order (spins opposed in all of the Ti–Ti pairs at 2.95 Å and half at 5.34 Å)", "energy_meV_per_magnetic_atom": -31}, {"order": "spins opposed in 2/3 of the Ti–Ti pairs at 2.95 Å and all at 5.34 Å", "energy_meV_per_magnetic_atom": -18.0}, {"order": "spins opposed in all of the Ti–Ti pairs at 2.95 Å and none at 5.34 Å", "energy_meV_per_magnetic_atom": -15.7}, {"order": "spins opposed in 2/3 of the Ti–Ti pairs at 2.95 Å and 1/3 at 5.34 Å", "energy_meV_per_magnetic_atom": -13.7}, {"order": "parallel spins (0.4 μB on Ti)", "energy_meV_per_magnetic_atom": 0}]}, "structure": {"cell": {"a": 8.147, "c": 4.827}, "sites": [["Hf", "2c", "1/3", "2/3", 0.25], ["Ti", "6h", 0.0224, 0.2203, 0.25], ["In", "6h", 0.4515, 0.3708, 0.25]], "relaxed_in": "r²SCAN", "starting_structure": "a calculated one from the Alexandria database"}, "ground_state": {"method": "r²SCAN", "program": "dft", "energy_above_hull_meV_per_atom": 90}, "notes_on_the_results": {"notes": ["By their coarse meshes of k-points, the list's energies can be several meV off.", "Spins are opposed in all of the Ti–Ti pairs at 2.96 Å and in none at 4.19 Å. The spins form alternating (100) layers, 1.4 to 4.3 Å apart.", "This is the lowest state found from 14 collinear starts. The list's distances and energies, per magnetic atom, are from rougher runs with fewer k-points, on the structure relaxed from parallel spins. With the two compared states relaxed and with the full k-points, this state lies 34 meV per magnetic atom below parallel spins. The list leaves out further states, from −9.2 up. The atoms that count as magnetic here are 2/3 of the Ti.", "In its magnetic order, a distortion shifts atoms by up to 0.02 Å, which is averaged out in the structure that is given."]}}